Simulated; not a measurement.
{"formula": "Ba2MgWO6", "space_group": "Fm-3m", "property": "the optical frequencies, with the atoms that move in each", "method": {"name": "lattice dynamics at Γ, starting from the crystal as relaxed in PBEsol", "program": "our DFT code", "run_in": "PBEsol", "as_run": ["Our DFT code calculated the vibrations at Γ by perturbation theory in PBEsol, for the relaxed crystal."], "in_general": "The harmonic frequencies at the zone centre of the primitive cell are calculated in the ground state's own method and magnetic order, for a metal or an insulator. They leave out the longitudinal shift, anharmonicity and the rest of the zone, so they can't show that a crystal is stable. Against 15 or more crystals' measurements, r²SCAN's and HSE06's highest frequency was typically 2 or 3% off, more if soft. Our DFT code gives the force constants, or VASP the forces on displaced atoms, from which our own scripts take them. The scripts impose the crystal's symmetry and the acoustic sum rule, and find the modes."}, "notes": ["Our DFT code calculated the vibrations at Γ by perturbation theory in PBEsol, for the relaxed crystal."], "values": {"lowest_optical_vibration_at_Γ_in_cm⁻¹": 117, "highest_vibration_at_Γ_without_the_longitudinal_shift_in_cm⁻¹": 806}, "structure": {"cell": {"a": 8.069}, "sites": [["Ba", "8c", 0.25, 0.25, 0.25], ["Mg", "4a", 0, 0, 0], ["W", "4b", 0.5, 0.5, 0.5], ["O", "24e", 0.261, 0, 0]], "relaxed_in": "PBEsol", "starting_structure": "a measured one from the Crystallography Open Database"}, "notes_on_the_results": {"notes": ["Optical vibrations at Γ in cm⁻¹, each with the element that has the largest share of its kinetic energy: 117 (×3, 100% Ba), 121 (×3, 100% O), 129 (×3, 52% Ba), 254 (×3, 100% O), 287 (×3, 58% O), 326 (×3, 69% Mg), 423 (×3, 100% O), 567 (×2, 100% O), 596 (×3, 96% O), 806 (100% O). In a polar crystal these are the transverse frequencies.", "Each element's frequency in cm⁻¹, if one of its atoms moved in every primitive cell, all in step, with the other atoms held, as a root mean square over sites and directions: Ba 107, Mg 308, W 230 and O 427. The root mean square of all the frequencies at Γ, with the three acoustic ones as zero, is 355 cm⁻¹."]}, "run_times": {"this_calculation": ["Our DFT code, PBEsol DFPT Γ-point phonons with their ground state (10 atoms, 5×5×5 k-mesh): 47 s on 4 vCPUs (AMD EPYC)."]}}